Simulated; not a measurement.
{"formula": "LaAl", "space_group": "Cmcm", "property": "phonon-limited electrical resistivity", "method": {"name": "Harmonic phonons and their coupling to the electrons by linear response in r²SCAN, without spin–orbit coupling, and then the Boltzmann equation, whose result our own script scales to the converged plasma energy", "program": "dft", "known_error": "In our tests it gave 0.35 to 1.6 times the measured resistivities of 37 compounds, and typically 0.85 times."}, "notes": ["The mesh of phonons stands for a supercell 11 Å wide. The electrons' smearing of 0.4 eV, with which the phonons were calculated, can hide a weak charge-density wave. For the sums over the Fermi surface, the phonons and their coupling were interpolated onto a much denser mesh.", "The resistivity that is given without an axis is the inverse of the conductivity's mean over directions, the mean free path is a mean too, and the plasma energy a root mean square.", "In our tests on 20 superconductors, λ in r²SCAN was typically 1.5 times the value inferred from experiment."], "caution": "Some of these results are doubtful; see the notes after them.", "values": {"resistivity_300K_microohm_cm": 47, "resistivity_by_axis_300K_microohm_cm": {"a": 82, "b": 47, "c": 32}, "resistivity_rise_300K_percent_per_K": 0.35, "resistivity_77K_microohm_cm": 8.7, "resistivity_of_8nm_wire_along_best_of_three_axes_300K_microohm_cm": 52, "current_weighted_mean_free_path_300K_nm": 7.9, "drude_lifetime_300K_fs": 17, "electronic_thermal_conductivity_by_wiedemann_franz_300K_W_per_m_K": 16, "plasma_energy_eV": 2.5, "plasma_energy_by_axis_eV": {"a": 1.9, "b": 2.5, "c": 3.0}, "root_mean_square_fermi_speed_1e6_m_per_s": 0.45, "states_of_both_spins_at_fermi_level_per_eV_per_atom": 0.31, "electron_phonon_coupling_lambda": 0.25, "transport_electron_phonon_coupling": 0.24, "phonon_energy_below_which_half_of_the_transport_coupling_lies_meV": 11, "phonon_energy_below_which_half_of_the_resistivity_at_77K_lies_meV": 11}, "structure": {"cell": {"a": 9.473, "b": 7.793, "c": 5.756}, "sites": [["La", "8g", 0.1769, 0.3374, 0.25], ["Al", "4a", 0, 0, 0], ["Al", "4c", 0, 0.6989, 0.25]], "relaxed_in": "r²SCAN", "starting_structure": "a calculated one from the Materials Project"}, "ground_state": {"method": "r²SCAN", "program": "dft", "energy_above_hull_meV_per_atom": 0, "magnetic_order": "none"}, "notes_on_the_results": {"notes": ["The density of states is averaged over much less than 0.1 eV, and a mean over that range differs from it.", "In μΩ cm, the resistivity is 1207 times the transport coupling, λ_tr, over the square of the plasma energy in eV, times 0.97 for how fully 300 K excites the phonons, and times 1.03 for the rest: the current favours the states that scatter least, and the bands change within kT of the Fermi level. The rise with temperature and the value at 77 K are by Ziman's formula, which at 77 K lay 10 to 80% above the full Boltzmann equation in our tests.", "The wire is a square one along c, the best of three directions at right angles, whose walls scatter every electron diffusely. Wires in other directions may differ: in our two tests on cubic metals, they gave up to 7% more in NiAl, and about twice as much in ReO₃.", "The mean free path isn't scaled to the converged plasma energy, and its convergence with the mesh for the Fermi surface wasn't checked. With an eighth of the points on the mesh for the Fermi surface, the resistivity comes out within 1%, and changes by up to 6% along single directions, and the wire's differs by 14%. The density of states on the mesh for the Fermi surface is 5% below the converged one, so λ is probably about as much too low. The figure that is given for the states at the Fermi level is the converged one, and not the mesh's. The phonons' own mesh wasn't refined. At q = (0, 0, 0.5), q = (0.5, 0.5, 0) and q = (1, 0, 0.5) in the reciprocal axes of the cell that is given, where a distortion would double the primitive cell, the phonons are merely interpolated, so an instability there could be missed."]}, "run_times": {"this_property": ["r²SCAN single point, 2 runs (8 atoms): 3 s (48 k-points) and 23 s (420 k-points) on 4 vCPUs.", "r²SCAN relaxation (8 atoms, 180 k-points, 2 steps): 6 s on 4 vCPUs (Intel Xeon 6975P-C).", "r²SCAN DFPT electron–phonon coupling with its ground state, Boltzmann resistivity and Eliashberg equations (8 atoms, 216 k-points, 8-point q-mesh, 4,096-point fine k- and q-mesh): 67 min on 60 vCPUs (Intel Xeon).", "Together these used 67 vCPU-hours."]}}